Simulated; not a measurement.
{"formula": "CaNiCuAs2", "space_group": "I-4m2", "property": "Bader charges", "method": {"name": "r²SCAN, with Bader's analysis of the density", "program": "our DFT code", "known_error": "In our tests on over 100 crystals, our DFT code's and VASP's mean charges of an element differed by 0.01 e in the median, and by about 0.3 e at most, in perchlorates, where our DFT code's match a calculation with all the electrons."}, "notes": ["A Bader charge is not an oxidation state: in a salt it's usually smaller, and in an alloy it also counts how the atoms share the space.", "Our own script averages the atoms' charges, and gives any maximum of the density on a bond between two like atoms of a non-metal or metalloid to those atoms.", "Electrons between the atoms, as in an electride, count as an atom's unless the density has a maximum there."], "structure": {"cell": {"a": 4.07, "c": 10.189}, "sites": [["Ca", "2a", 0, 0, 0], ["Ni", "2c", 0, 0.5, 0.25], ["Cu", "2d", 0, 0.5, 0.75], ["As", "4e", 0, 0, 0.3736]], "relaxed_in": "r²SCAN", "starting_structure": "a calculated one from the Alexandria database"}, "values": {"mean_charges_e": {"Ca": 1.42, "Ni": -0.05, "Cu": 0.12, "As": -0.74}, "mean_basin_volumes_Å3": {"Ca": 13.4, "Ni": 14.0, "Cu": 13.3, "As": 21.8}}, "ground_state": {"method": "r²SCAN", "program": "our DFT code", "energy_above_hull_meV_per_atom": 52, "magnetic_order": "none"}, "run_times": {"this_property": ["Our DFT code, r²SCAN single point with Bader charges (5 atoms, 1,125 k-points): 21 s on 4 vCPUs (AMD EPYC)."]}}